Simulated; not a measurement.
{"formula": "Ta5Zn", "space_group": "P4/mmm", "property": "optical response and colour of a metal", "method": {"name": "r²SCAN", "program": "dft", "known_error": "In our tests on 21 metals, its reflectance near 633 nm missed the measured one by 4 percentage points in the median, but by 19 to 28 in copper, TiN and AuAl₂, and in an earlier test by 38 in VN."}, "notes": ["The spectrum is that of independent particles, without local fields or spin–orbit coupling. The free electrons' damping isn't calculated, but taken as 0.1 eV. The transitions between bands are smeared by 0.1 eV, and their lifetimes, which would smooth peaks and dips, are left out.", "A reflectance is a flat surface's at normal incidence, and the colour is that of its mirror reflection in daylight. They and ε are means over polarisations. The film is free-standing and has that mean ε, and the sunlight is AM1.5G. The sphere is far smaller than the wavelength, and a value for a range is a mean over photon energy.", "The lowest plasmon is taken as the first energy at which ε₁ rises through zero with an ε₂ under 2, or under 5 if that zero is sharp. The strongest peak of energy loss can lie far higher. Over 8 eV ε₁ often grazes zero, so the plasmon can be many eV wide, and another zero could have counted. Its energy hasn't been tested against measurement."], "structure": {"cell": {"a": 3.336, "c": 9.323}, "sites": [["Ta", "1a", 0, 0, 0], ["Ta", "2g", 0, 0, 0.3427], ["Ta", "2h", 0.5, 0.5, 0.1745], ["Zn", "1d", 0.5, 0.5, 0.5]], "relaxed_in": "r²SCAN", "starting_structure": "a calculated one from the Alexandria database"}, "values": {"unscreened_plasma_energy_of_free_electrons_eV": 5.28, "least_unscreened_plasma_energy_over_polarisations_eV": 3.37, "polarisation_of_plasmon_and_onset": "across c", "lowest_plasmon_eV": 20.84, "interband_onset_eV": null, "reflectance_percent": {"450 nm": 50, "550 nm": 54, "633 nm": 61, "650 nm": 61}, "permittivity_at_633_nm": {"ε1": -6.1, "ε2": 22}, "interband_ε2": {"0.5 eV": 77, "0.75 eV": 57, "1 eV": 45, "1.25 eV": 30, "1.5 eV": 25, "2 eV": 20, "3 eV": 15, "5 eV": 12}, "plasmonic_quality_−ε1/ε2_at_633_nm": 0.28, "colour_CIELAB": {"L*": 79, "a*": 2, "b*": 5, "C*": 5}, "sunlight_absorbed_by_an_opaque_piece_percent": 37, "daylight_through_a_10_nm_film_percent": 23, "width_of_hyperbolic_range_eV": 0.0, "absorption_of_a_small_sphere_in_water_um2_per_um3": {"400 to 700 nm": 15, "700 to 1350 nm": 4.6}, "mean_interband_ε2_from_800_to_2500_nm": 44}, "ground_state": {"method": "r²SCAN", "program": "dft", "energy_above_hull_meV_per_atom": 54, "magnetic_order": "none"}, "notes_on_the_results": {"notes": ["The free electrons' plasma energy is 5.28 eV (6.0 across c and 3.4 along c). The plasmon is given for light polarised across c, where the crystal conducts best. That polarisation's ε₁ first rises through zero at 2.96 eV, but with an ε₂ of 13 that is too damped to count as a plasmon. The lowest zero that is sharp, or has little loss, is the plasmon at 20.84 eV.", "Up to 8 eV, the mean ε₂ of the transitions between bands has a local peak of 15 at 5.4 eV. For light polarised across c, the ε₂ of the transitions between bands is already over 1 at 0.3 eV, the lowest energy that is looked at, so no onset is given. A clear window, in which it stays under 1 just above the plasmon, is looked for only where the plasmon lies under 5 eV.", "The absorption of a small sphere of it in water has no strong, clear peak between 0.5 and 5 eV, but rises to 39 μm² per μm³ by 5 eV. The sphere's plasmon needs ε₁ near −3.5 and a small ε₂.", "From 2.99 eV to 3.83 eV, ε₁ is negative for one polarisation and positive for another, and that is the widest of several such stretches. But to count as hyperbolic it has to be larger in size than ε₂ in both, and no such range is 0.05 eV wide. Within that stretch it comes nearest at 3.64 eV, where ε is 2.5 + 15i across c and −1.4 + 15i along c."]}, "run_times": {"this_property": ["r²SCAN single point with independent-particle optics (6 atoms, 588 k-points, 147-point k-mesh for the optics, 97 bands, k·p interpolation between the k-points): 74 s on 4 vCPUs (Intel Xeon)."]}}